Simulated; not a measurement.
{"step": "MoBr4* + Si* → MoBr3* + SiBr*", "covered_by": "Si*, 12 in the cell, or 10.7 a nm²", "face": "Mo(110)", "about": "Part of a network of reactions for the thermal atomic layer deposition of Mo on itself. The slab was cut from the crystal at rev-vdW-DF2's lattice (a = 3.149 Å), and is 6.7 Å thick, with its lowest 50% of atoms held. In rev-vdW-DF2's tests of this slab with Cl, CO and an adatom, a finer k-mesh than the energies' moved an energy of adsorption by up to 0.03 eV (1.5%), a wider cell (where the site was the same) by 0.02 eV (0.8%), and more held layers by 0.02 eV (0.9%), where the percentages are of those energies' mean size. ", "method": "Plane-wave PAW DFT in our DFT code. rev-vdW-DF2 made the structures and vibrations, from starts that learned potentials proposed, and r²SCAN+rVV10, optB88-vdW and RPBE are single points on those structures. optB88-vdW is close kin to rev-vdW-DF2, so their agreement shows little. RPBE has no dispersion, so it binds large fragments too weakly, to the slab and to each other. A star marks what is adsorbed. Energies are electronic, with no zero-point energy unless they say so. PET-MAD ran with D3 dispersion. The slab is Mo64, with its lowest 32 atoms held, in a cell of 1.12 nm² by 25 Å, with a dipole correction. Its k-mesh is 2×2 shifted for structures and 3×3 for energies, which are extrapolated from a Gaussian smearing of 0.2 eV. Each energy had a search for lower electronic states. rev-vdW-DF2's also tested for a magnet, and the other methods have spin only where it found one. In a bond or a structure the slab's atoms are marked (s) and the layer's (l), and z is from the slab's highest atom under the layer alone. Atoms count as bonded within 1.22 times the sum of their covalent radii plus 0.1 Å, and hollows of different stacking aren't told apart. Wavenumbers are with the slab held still, so by the reduced mass the stretch of a bond to one of its atoms is too low, by up to about half where that atom is much the lighter. The layer is held still too, so the stretch of a heavy atom's bond to one of its light atoms can be several times too low. The layer serves as the surface. Its atoms stay near their places in the lowest arrangement found in which all touch the slab, and none of the slab's moves by over about 1.8 Å. Each energy is taken against that layer alone. Whatever the equation names is added to the whole layer. Whether such a layer would form, or last at a process's temperature, isn't tested here. Each reactant and product is at its lowest found, in a cell of its own with the whole layer.", "the_layer_alone_in_rev-vdW-DF2": {"copies_by_their_bonds": {"Si to 4 Mo": 8, "Si to 3 Mo": 4}, "contacts_of_bonding_length_between_copies": {"Si–Si": 12}}, "search": "The learned potential PET-MAD began 18 scans and 40 guesses with the bonds half made, and refined the lowest. DFT tried 2 of its lowest paths, and a lower one may exist. Moves between sites are taken to be faster than the step.", "known_errors": ["Against 15 barriers of small molecules on Ru, Rh, Ir and NiAl, derived from measurements (three are those of functionals that match molecular beams, one of them RPBE), the mean absolute error was 0.41 eV (46% of the mean size) in rev-vdW-DF2, 0.50 (55%) in r²SCAN+rVV10, 0.35 (39%) in optB88-vdW and 0.16 (18%) in RPBE. On average rev-vdW-DF2 put the 7 from the gas 0.56 eV (77%) too low, the 5 splittings on the surface 0.29 eV (31%) too low and the 3 recombinations 0.28 eV (22%) too high. In rev-vdW-DF2, 29 differences between them of over 0.2 eV (0.87 on average) were 58% off, and 86% had the right sign. So rev-vdW-DF2 missed our pass mark (0.2 eV and 25%, with differences under 50% off and 85% right in sign). RPBE met it. Trends between faces are barely tested. No measured case had a halogen, a precursor or a large ligand, or was on Mo or a silicide.", "In all 26 whole reactions that were checked against tabulated enthalpies (of metal halides, carbonyls and RuO₄), all four methods put the way from the gaseous precursor to the film too far uphill, by a mean 1.6 to 1.9 eV a molecule (47% to 57% of the mean size). Their spread doesn't show this error, and how it's shared among the steps is unknown.", "That check is of clean faces. Among spectators only two values were checked, water's binding among O on Ru and CO's barrier to burning among O on Rh (with 0.44 of a layer, against the measured 0.5), and the mean absolute error was 0.18 eV (20% of the mean size) in rev-vdW-DF2, 0.33 (37%) in r²SCAN+rVV10, 0.18 (21%) in optB88-vdW and 0.27 (30%) in RPBE. These are too few for a pass.", "A lower arrangement may exist. A fragment that is no step's reactant has seldom had such a start.", "Of 161 random states and tops on covered faces, a search twice as long from another seed found one lower by over 0.1 eV for 29 (18%), by 1.12 eV at most, and only a higher one for 25. It found one for 1 of the 2 that had none.", "In 14 random cases with no spin in the narrower cells, VASP's r²SCAN+rVV10 gave the saddles' heights over their two ends within 0.008 eV of this program's on average (1.0% of their mean size), and 0.04 eV at worst."], "outcome": "The top is a saddle that was converged on DFT's forces, with a negative curvature along its mode. DFT relaxations from its two sides gave the structures before and after it. Those could stop at 0.05 eV/Å, so either may be a shelf and no true minimum. The Mo–Br distance is already 3.46 Å in the minimum before this saddle, which is past what counts as a bond. DFT also followed that first stretch, and its top lies 0.14 eV lower in rev-vdW-DF2, though that is no converged saddle.", "top_above_the_reactants_eV": {"covered": {"rev-vdW-DF2": 0.35, "r²SCAN+rVV10": 0.33, "optB88-vdW": 0.35, "RPBE": 0.43, "range": "0.10 eV, 27% of their mean size (0.02 eV without RPBE)"}}, "rates": {"about": "By transition-state theory, at kT/h over the highest in free energy of the top and the two sides, with no tunnelling, diffusion or count of equivalent paths. Where two fragments meet, a constant is per site, and is to be multiplied by both coverages. The adsorbate's atoms vibrate harmonically on a rigid slab, with imaginary modes and those under 50 cm⁻¹ raised to that, which understates the entropy of what is loosely bound. They leave out the layer's own vibrations and the entropy of its arrangements. The products apart have no energy here, so no rise to them is counted.", "°C": [200, 300, 400], "forward": {"rev-vdW-DF2_zero_point_change_to_the_top_eV": 0.0, "rev-vdW-DF2_prefactor_over_the_top_at_300_°C_per_s": "1.3e+12", "log10_rate_constant_per_s": {"rev-vdW-DF2": [8.4, 9.0, 9.5], "r²SCAN+rVV10": [8.5, 9.2, 9.6], "optB88-vdW": [8.3, 9.0, 9.4], "RPBE": [7.5, 8.3, 8.9], "range": [1.0, 0.9, 0.7], "range_without_RPBE": [0.2, 0.2, 0.2]}}}, "in_rev-vdW-DF2": {"apart": {"MoBr4*": "Mo to 1 Mo and 3 Si; Br to 1 Si (×2)", "Si*": "Si to 3 Mo and 2 Si"}, "along_the_path": {"before": {"eV_against_the_top_on_the_structures_mesh": -0.14, "parting_Mo1–Br2_Å": 3.46, "forming_Br2–Si6_Å": 3.46, "bonded": "Mo to 3 Si; Br to 1 Si (×3); Si to 3 Mo and 2 Si"}, "top": {"eV_against_the_top_on_the_structures_mesh": 0.0, "parting_Mo1–Br2_Å": 3.74, "forming_Br2–Si6_Å": 2.79, "bonded": "Mo to 3 Si; Br to 1 Si (×3); Si to 3 Mo and 2 Si"}, "after": {"eV_against_the_top_on_the_structures_mesh": -0.69, "parting_Mo1–Br2_Å": 4.84, "forming_Br2–Si6_Å": 2.27, "bonded": "Mo to 3 Si; Br to 1 Si (×2); Si to 3 Mo and 2 Si"}}, "at_the_top": {"bonds_to_the_slab_Å": {"Mo1–Si(l)": [2.47, 2.47, 2.56], "Br2–Si(l)": [2.58], "Br3–Si(l)": [2.35], "Br4–Si(l)": [2.9], "Si6–Si(l)": [2.45, 2.47], "Si6–Mo(s)": [2.57, 2.66, 2.72]}, "own_bonds_Å": {"Mo1–Br3": 2.74, "Mo1–Br4": 2.47, "Mo1–Br5": 2.48, "Br2–Si6": 2.79}, "bader_charge_e": -0.94, "bader_charges_e": {"Mo1": 0.82, "Br2": -0.46, "Br3": -0.51, "Br4": -0.4, "Br5": -0.43, "Si6": 0.04}, "work_function_eV": {"the_layer_alone": 5.19, "with_it": 5.45}, "moment_of_the_cell_μB": 0.47, "wavenumbers_cm-1": "64i 29 47 56 59 71 83 97 106 111 137 173 185 190 231 239 261 264"}}, "notes": ["The equation's Si* is a further atom on the whole layer, which is often bound more weakly than the layer's own, and its coverage isn't the layer's. Handing the same piece to the layer's own atoms is another step, the plain splitting.", "The clean face's top is no saddle."], "doubts": ["Some of these results are doubtful; see the notes after them."], "notes_on_the_results": {"doubts": ["In rev-vdW-DF2 4 of 6 starts of MoBr4* on the clean face didn't stay as they were. The lowest of those became Mo* + 4 Br*, 1.16 eV below the given state, which may be short-lived.", "On PET-MAD 110 of 112 starts of MoBr4* on the clean face broke up, so it may split as it lands. Its state is only the lowest that stayed whole.", "In rev-vdW-DF2 1 of 5 starts of Si* didn't stay as they were. The lowest of those moved an atom of the surface by 1.9 Å, 0.33 eV above the given state."]}, "run_times": ["a search for a fragment's layers with the learned potential PET-MAD (89 atoms): 1,412 s on 16 vCPUs (AMD EPYC).", "anneals by molecular dynamics, and relaxations with a learned potential, and not DFT (76 atoms): 113 s on one shared H100.", "relaxations with a learned potential, and not DFT (76 atoms): 1 s on one shared H100.", "rev-vdW-DF2 relaxation of a slab in our DFT code, 5 runs (76 atoms): 47 to 126 s each on 16 vCPUs (AMD EPYC, Intel Xeon).", "rev-vdW-DF2 single point on a slab in our DFT code, with a search for lower electronic states, 4 runs (76 to 82 atoms): 22 to 426 s each on 16 vCPUs (AMD EPYC).", "a search for a fragment's poses with the learned potential PET-MAD (81 atoms): 703 s on 16 vCPUs (AMD EPYC).", "a search for a step's saddles with the learned potential PET-MAD (82 atoms): 1,012 s on 16 vCPUs (AMD EPYC).", "rev-vdW-DF2 search for a saddle and its ends in our DFT code, with the learned potential PET-MAD choosing the steps, 2 runs (82 atoms): 1,961 to 3,287 s each on 16 vCPUs (Intel Xeon).", "r²SCAN+rVV10 single point on a slab in our DFT code, with a search for lower electronic states, 2 runs (76 to 82 atoms): 166 to 424 s each on 16 vCPUs (AMD EPYC).", "optB88-vdW single point on a slab in our DFT code, with a search for lower electronic states, 2 runs (76 to 82 atoms): 41 to 325 s each on 16 vCPUs (AMD EPYC).", "RPBE single point on a slab in our DFT code, with a search for lower electronic states, 2 runs (76 to 82 atoms): 73 to 240 s each on 16 vCPUs (AMD EPYC, Intel Xeon).", "rev-vdW-DF2 force constants of an adsorbate by finite differences in our DFT code (82 atoms): 1,926 s on 16 vCPUs (Intel Xeon)."]}